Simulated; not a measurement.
{"formula": "Ba2SrGe6", "space_group": "Immm", "property": "relaxed structure and formation energy", "method": {"name": "r²SCAN", "program": "dft", "known_error": "On alloys and other crystals with few anions or none in our tests, it missed measured formation enthalpies by 0.05 eV per atom and volumes by 1.5% on average. Its competing phases and elements may have used any of our builds. Put on one zero, their energies agreed within 0.13 meV per atom in nine of ten, but about one magnetic run in fifty ended in another state."}, "notes": ["A learned potential took the relaxation's first steps, and DFT finished it. No distortion of lower symmetry was looked for, except any that an order of spins or orbitals brings, so the crystal may be unstable against one.", "The hull is built from a list of measured and predicted phases of these elements, in the same method. Most of those were relaxed by a learned potential and then loosely by DFT, which in a few left the potential's cell as it was.", "The states at the Fermi level are averaged over about 0.1 eV.", "A label such as Ge1 counts that element's sites, in the structure's order.", "The formation energy is relative to bcc Ba, fcc Sr (ferromagnetic in r²SCAN, unlike the real metal; the moments lower that metal by about 8 meV per Sr atom) and diamond Ge.", "Our list of phases has no other structure of this formula, so none was compared."], "structure": {"cell": {"a": 4.767, "b": 7.06, "c": 16.356}, "sites": [["Ba", "4i", 0, 0, 0.3246], ["Sr", "2b", 0, 0.5, 0.5], ["Ge", "4g", 0, 0.3274, 0], ["Ge", "8l", 0, 0.1734, 0.1325]], "relaxed_in": "r²SCAN", "before_relaxation": {"source": "a calculated one from the Alexandria database", "space_group": "Immm", "cell": {"a": 4.775, "b": 7.136, "c": 16.436}, "sites": [["Ba", "4i", 0, 0, 0.3265], ["Sr", "2b", 0, 0.5, 0.5], ["Ge", "4g", 0, 0.3269, 0], ["Ge", "8l", 0, 0.1742, 0.1339]]}}, "values": {"formation_energy_eV_per_atom": -0.526, "energy_above_hull_meV_per_atom": 85, "cohesive_energy_eV_per_atom": 3.76, "band_gap_eV": 0.0, "states_at_fermi_level_per_eV_per_atom": 0.29, "unenhanced_sommerfeld_coefficient_mJ_per_K2_per_mol_of_atoms": 0.68, "density_g_per_cm3": 4.81, "volume_Å3_per_atom": 30.58, "magnetic_order": "none", "dimensions_of_bonding": 3, "is_polar": false, "nearest_neighbours_Å": {"Ge–Ge": 2.42, "Sr–Ge": 3.32, "Ba–Ge": 3.37}, "neighbours": {"Ba": "10 Ge (2 at 3.37, 4 at 3.39 and 4 at 3.92 Å)", "Sr": "12 Ge (4 at 3.32 and 8 at 3.45 Å)", "Ge1": "3 Ge (2 at 2.42 and 1 at 2.44 Å), 2 Sr at 3.32 Å and 4 Ba at 3.92 Å", "Ge2": "2 Ge at 2.42 and 2.45 Å (117° apart), 3 Ba (1 at 3.37 and 2 at 3.39 Å) and 2 Sr at 3.45 Å"}, "lowest_mixture_of_other_formulas": [{"formula": "BaGe2", "space_group": "Pnma", "share_of_atoms": 0.667, "formation_energy_eV_per_atom": -0.631, "structure_is_from": "the Materials Project"}, {"formula": "SrGe2", "space_group": "P-3m1", "share_of_atoms": 0.333, "formation_energy_eV_per_atom": -0.572, "structure_is_from": "the Materials Project"}], "energy_above_that_mixture_meV_per_atom": 85}, "notes_on_the_results": {"notes": ["No moments survive from a start with parallel spins.", "Its electrons could fill whole bands, but these overlap the next by at least 1.20 eV."]}, "run_times": {"relaxation_and_ground_state": ["The learned potential PET-MAD, first guess at the structure, which DFT may not use (9 atoms): 13 s on 4 vCPUs (Intel Xeon).", "r²SCAN single point, 3 runs (9 atoms): from 16 s (135 k-points, light settings) to 25 s (135 k-points, spin-polarised, light settings) on 4 vCPUs (Intel Xeon), summing to 58 s.", "r²SCAN single point (9 atoms, 432 k-points): 12 s on 16 vCPUs (Intel Xeon).", "r²SCAN relaxation, 2 runs (9 atoms): 11 s (432 k-points, 4 steps) and 16 s (160 k-points, 6 steps) on 16 vCPUs.", "r²SCAN single point with band energies (9 atoms, 200 k-points, bands at 142 k-points): 8 s on 16 vCPUs (AMD EPYC).", "Together these used 17 vCPU-minutes."]}}